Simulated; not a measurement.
{"formula": "Bi(NO3)(SeO3)", "space_group": "C2/c", "property": "one free layer's structure and bands, and the energy to peel it off the crystal", "method": {"name": "r²SCAN+rVV10, with HSE06 for the gap that is marked so", "program": "dft", "known_error": "In our tests its exfoliation energies lay within the wide scatter of measurements for three crystals and 35% under the one measurement for a fourth, the gaps of 11 monolayers were on average a fifth narrower than tunnelling spectra give on a substrate (which itself narrows them), and the ionisation energies of three dichalcogenides were within 0.15 eV of the usual values on a substrate, so that with the narrow gaps their affinities came out 0.4 to 0.6 eV too large, while wide-gap BN's ionisation energy was 1.5 eV too small. Those tests were all without HSE06."}, "notes": ["X lies along the layer's a, and Y along its b.", "The layer's other figures leave out spin–orbit coupling.", "The shortest contact between the crystal's layers is N–O.", "The layer was relaxed with about 14 Å of vacuum between its images, keeping its symmetry, and wasn't tested for distortions or unstable vibrations. Its cell is converged to about 0.3% by its stress, with any steps made between relaxations in fixed cells.", "The space group and the ground state are the bulk crystal's, as are the sizes of the errors in the later notes, though their warnings about the method hold for the layer too.", "The remaining notes are on the crystal's structure and ground state.", "Without spin–orbit coupling, a wide gap in r²SCAN+rVV10 of an oxide of Bi is typically within about 10% of the measured edge of absorption.", "With spin–orbit coupling a gap in r²SCAN+rVV10 is usually too narrow, so it needn't be nearer the real one than the gap without."], "caution": "Some of these results are doubtful; see the notes after them.", "structure": {"free_layer": {"layer_group_in_its_standard_setting": "p2_1/b11", "cell": {"a": 4.902, "b": 14.183, "gamma": 90.0}, "columns": ["element", "x", "y", "height_Å"], "atoms": [["Bi", 0.1121, 0.126, -0.737], ["Bi", 0.3879, 0.626, -0.737], ["Bi", 0.6121, 0.374, 0.737], ["Bi", 0.8879, 0.874, 0.737], ["N", 0.604, 0.1645, -2.615], ["N", 0.896, 0.6645, -2.615], ["N", 0.104, 0.3355, 2.615], ["N", 0.396, 0.8355, 2.615], ["Se", 0.1637, 0.3725, -1.711], ["Se", 0.3363, 0.8725, -1.711], ["Se", 0.6637, 0.1275, 1.711], ["Se", 0.8363, 0.6275, 1.711], ["O", 0.1092, 0.6808, -3.214], ["O", 0.3908, 0.1808, -3.214], ["O", 0.6741, 0.7013, -2.889], ["O", 0.8259, 0.2013, -2.889], ["O", 0.5976, 0.1056, -1.616], ["O", 0.9024, 0.6056, -1.616], ["O", 0.6617, 0.8781, -1.188], ["O", 0.8383, 0.3781, -1.188], ["O", 0.1727, 0.9599, -0.832], ["O", 0.3273, 0.46, -0.832], ["O", 0.1966, 0.784, -0.744], ["O", 0.3034, 0.284, -0.744], ["O", 0.6966, 0.716, 0.744], ["O", 0.8034, 0.216, 0.744], ["O", 0.6727, 0.54, 0.832], ["O", 0.8273, 0.04, 0.832], ["O", 0.1617, 0.6219, 1.188], ["O", 0.3383, 0.1219, 1.188], ["O", 0.0976, 0.3944, 1.616], ["O", 0.4024, 0.8944, 1.616], ["O", 0.1741, 0.7987, 2.889], ["O", 0.3259, 0.2987, 2.889], ["O", 0.6092, 0.8192, 3.214], ["O", 0.8908, 0.3192, 3.214]], "relaxed_in": "r²SCAN+rVV10"}, "bulk_crystal": {"cell": {"a": 15.289, "b": 4.907, "c": 14.026, "beta": 112.85}, "sites": [["Bi", "8f", 0.1932, 0.161, 0.1022], ["N", "8f", 0.0555, 0.3443, 0.597], ["Se", "8f", 0.1342, 0.1175, 0.3289], ["O", "8f", 0.0068, 0.1439, 0.596], ["O", "8f", 0.0391, 0.4245, 0.1223], ["O", "8f", 0.1265, 0.3182, 0.57], ["O", "8f", 0.1704, 0.4452, 0.3436], ["O", "8f", 0.1977, 0.0253, 0.7631], ["O", "8f", 0.2038, 0.0369, 0.9433]], "relaxed_in": "r²SCAN+rVV10", "starting_structure": "a calculated one from the Open Quantum Materials Database"}}, "values": {"exfoliation_energy_meV_per_Å2": 25.5, "exfoliation_energy_meV_per_atom": 49, "layer_band_gap_eV": 3.92, "layer_gap_is_direct": null, "layer_least_direct_gap_eV": 3.99, "layer_least_direct_gap_at": "a point 0.2 of the way from Γ to X", "layer_band_gap_hse06_eV": 5.01, "layer_band_gap_with_spin_orbit_eV": 3.35, "layer_ionisation_energy_eV": 7.56, "layer_electron_affinity_eV": 3.64, "layer_magnetic_order": "none", "layer_thickness_between_outermost_nuclei_Å": 6.43, "layer_strain_when_freed_percent": {"least": -0.1, "greatest": 1.1}, "layer_spacing_in_the_crystal_Å": 7.04, "shortest_contact_between_layers_Å": 2.87}, "ground_state": {"method": "r²SCAN+rVV10", "program": "dft", "energy_above_hull_meV_per_atom": 0, "magnetic_order": "none"}, "notes_on_the_results": {"notes": ["The layer's gap comes out indirect, with its valence top at Γ and its conduction bottom at a point 0.5 of the way from Γ to X, but by under 0.1 eV, too little for the method to settle.", "In HSE06, by the DFT code, at the same positions and without spin–orbit coupling, the layer's gap is 5.01 eV, direct or nearly so. The nitrate ion also absorbs light near 4.1 eV, by an excitation within the ion, which a band gap leaves out (in water at 303 nm: Holliman et al., 2017, Sci. Rep. 7, 11105). The crystal's gap in HSE06 is 4.46 eV.", "In the DFT code's r²SCAN+rVV10, the layer's gap is 3.35 eV with spin–orbit coupling and 3.92 eV without. The edges weren't searched for, so the gap with it may be narrower.", "The remaining notes are on the crystal's structure and ground state.", "The ground state's band edges weren't searched for again with spin–orbit coupling, so its gap with that may be too wide."]}, "run_times": {"this_property": ["r²SCAN+rVV10 single point, 12 runs (36 atoms): from 11 s (40 k-points) to 20 s (10 k-points, cell with vacuum) on 16 vCPUs (AMD EPYC), summing to 3.0 min.", "r²SCAN+rVV10 relaxation in a fixed cell, 4 runs (36 atoms, 10 k-points, cell with vacuum): from 29 s (7 steps) to 37 s (10 steps) on 16 vCPUs (AMD EPYC), summing to 2.2 min.", "r²SCAN+rVV10 single point with band energies, 4 runs (36 atoms, cell with vacuum): from 38 s (8 k-points, bands at 36 k-points) to 55 s (10 k-points, bands at 53 k-points) on 16 vCPUs (AMD EPYC), summing to 3.2 min.", "HSE06 single point with band energies (36 atoms, 4 k-points, bands at 2 k-points, cell with vacuum): 57 s on 32 vCPUs (AMD EPYC).", "HSE06 single point with band energies (36 atoms, 16 k-points, bands at 1 k-point): 27 s on 16 vCPUs (AMD EPYC).", "r²SCAN+rVV10+SOC single point with band energies (36 atoms, 6 k-points, bands at 15 k-points, cell with vacuum): 59 s on 16 vCPUs (AMD EPYC).", "Together these used 3.1 vCPU-hours."]}}